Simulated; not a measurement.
{"formula": "BaYAgS3", "space_group": "Cmcm", "property": "infrared spectrum", "method": {"name": "r²SCAN, from the harmonic vibrations at Γ and the Born charges", "program": "dft", "known_error": "In our tests of r²SCAN on 200 measured infrared and Raman lines of 41 crystals, half of the frequencies were within 1.6% and nine in ten within 7%, soft ones worst, but no intensity was compared with a measurement."}, "notes": ["By symmetry, the optical modes are 5Ag + 4B1g + B2g + 5B3g, seen in Raman spectra alone; 6B1u + 6B2u + 4B3u, seen in infrared spectra alone; and 2Au, seen in neither.", "Only a few kinds of bond are examined in naming a mode's motion, so it may also stretch others.", "The lines are at their harmonic, transverse frequencies. Stability away from Γ wasn't calculated. Intensities are areas, averaged over directions and for a mole of the formula as it's written. A relative one has the largest as 100, and is null where symmetry forbids the line. Brackets give the direction of the field that is absorbed. Only the main shares of the kinetic energy are given.", "The remaining notes are on the crystal's structure and ground state.", "r²SCAN puts Cu's and Ag's filled d levels too high, so such a compound's gap is typically 0.6 to 1.1 eV too narrow, and can close."], "values": {"infrared_active_lines": 16, "strongest_line_cm-1": 161, "its_intensity_km_per_mol": 763, "total_intensity_km_per_mol": 2265, "highest_polar_longitudinal_frequency_cm-1": 295, "lines": [{"frequency_cm-1": 53, "symmetry": "B1g", "relative_intensity": null, "raman_active": true, "kinetic_energy": "Ag 49%, Ba 44%"}, {"frequency_cm-1": 55, "symmetry": "Ag", "relative_intensity": null, "raman_active": true, "kinetic_energy": "Ag 56%, Ba 34%"}, {"frequency_cm-1": 55, "symmetry": "B1u (∥ c)", "relative_intensity": 3, "raman_active": false, "kinetic_energy": "Ba 57%, Ag 18%, Y 16%"}, {"frequency_cm-1": 72, "symmetry": "B3g", "relative_intensity": null, "raman_active": true, "kinetic_energy": "Ba 98%"}, {"frequency_cm-1": 76, "symmetry": "B3u (∥ a)", "relative_intensity": 0, "raman_active": false, "kinetic_energy": "Ag 68%"}, {"frequency_cm-1": 78, "symmetry": "Au", "relative_intensity": null, "raman_active": false, "kinetic_energy": "Y 69%, S 31%"}, {"frequency_cm-1": 79, "symmetry": "B1g", "relative_intensity": null, "raman_active": true, "kinetic_energy": "Ba 54%, Ag 44%"}, {"frequency_cm-1": 83, "symmetry": "B3u (∥ a)", "relative_intensity": 0, "raman_active": false, "kinetic_energy": "Ba 56%, Y 36%"}, {"frequency_cm-1": 85, "symmetry": "B3g", "relative_intensity": null, "raman_active": true, "kinetic_energy": "Ag 87%"}, {"frequency_cm-1": 91, "symmetry": "B2u (∥ b)", "relative_intensity": 0, "raman_active": false, "kinetic_energy": "Ag 65%, Y 19%"}, {"frequency_cm-1": 96, "symmetry": "B1u (∥ c)", "relative_intensity": 8, "raman_active": false, "kinetic_energy": "Y 46%, S 44%"}, {"frequency_cm-1": 101, "symmetry": "Ag", "relative_intensity": null, "raman_active": true, "kinetic_energy": "Ba 64%, Ag 33%"}, {"frequency_cm-1": 110, "symmetry": "B1u (∥ c)", "relative_intensity": 0, "raman_active": false, "kinetic_energy": "Ag 44%, Y 43%"}, {"frequency_cm-1": 116, "symmetry": "B2u (∥ b)", "relative_intensity": 23, "raman_active": false, "kinetic_energy": "Ba 59%, S 24%, Y 17%"}, {"frequency_cm-1": 158, "symmetry": "Au", "relative_intensity": null, "raman_active": false, "kinetic_energy": "S 69%, Y 31%"}, {"frequency_cm-1": 158, "symmetry": "B2u (∥ b)", "relative_intensity": 0, "raman_active": false, "kinetic_energy": "Y 84%"}, {"frequency_cm-1": 161, "symmetry": "B3u (∥ a)", "relative_intensity": 100, "raman_active": false, "kinetic_energy": "S 63%, Y 34%"}, {"frequency_cm-1": 179, "symmetry": "B2g", "relative_intensity": null, "raman_active": true, "kinetic_energy": "S 100%"}, {"frequency_cm-1": 180, "symmetry": "B1g", "relative_intensity": null, "raman_active": true, "kinetic_energy": "S 99%"}, {"frequency_cm-1": 185, "symmetry": "B1u (∥ c)", "relative_intensity": 70, "raman_active": false, "kinetic_energy": "S 50%, Y 49%"}, {"frequency_cm-1": 200, "symmetry": "B3g", "relative_intensity": null, "raman_active": true, "kinetic_energy": "S 97%"}, {"frequency_cm-1": 212, "symmetry": "B1u (∥ c)", "relative_intensity": 24, "raman_active": false, "kinetic_energy": "S 75%, Y 24%"}, {"frequency_cm-1": 222, "symmetry": "B2u (∥ b)", "relative_intensity": 45, "raman_active": false, "kinetic_energy": "S 51%, Y 46%"}, {"frequency_cm-1": 226, "symmetry": "Ag", "relative_intensity": null, "raman_active": true, "kinetic_energy": "S 95%"}, {"frequency_cm-1": 232, "symmetry": "Ag", "relative_intensity": null, "raman_active": true, "kinetic_energy": "S 93%"}, {"frequency_cm-1": 252, "symmetry": "B2u (∥ b)", "relative_intensity": 7, "raman_active": false, "kinetic_energy": "S 92%", "motion": "stretches Ag–S"}, {"frequency_cm-1": 256, "symmetry": "B1g", "relative_intensity": null, "raman_active": true, "kinetic_energy": "S 92%", "motion": "stretches Ag–S"}, {"frequency_cm-1": 258, "symmetry": "B3u (∥ a)", "relative_intensity": 11, "raman_active": false, "kinetic_energy": "S 92%", "motion": "stretches Ag–S"}, {"frequency_cm-1": 264, "symmetry": "B3g", "relative_intensity": null, "raman_active": true, "kinetic_energy": "S 95%"}, {"frequency_cm-1": 268, "symmetry": "B1u (∥ c)", "relative_intensity": 0, "raman_active": false, "kinetic_energy": "S 86%", "motion": "stretches Ag–S"}, {"frequency_cm-1": 276, "symmetry": "B3g", "relative_intensity": null, "raman_active": true, "kinetic_energy": "S 94%", "motion": "stretches Ag–S"}, {"frequency_cm-1": 282, "symmetry": "B2u (∥ b)", "relative_intensity": 2, "raman_active": false, "kinetic_energy": "S 87%", "motion": "stretches Ag–S"}, {"frequency_cm-1": 289, "symmetry": "Ag", "relative_intensity": null, "raman_active": true, "kinetic_energy": "S 99%", "motion": "stretches Ag–S"}]}, "structure": {"cell": {"a": 4.131, "b": 13.728, "c": 10.35}, "sites": [["Ag", "4c", 0, 0.4682, 0.25], ["Ba", "4c", 0, 0.7462, 0.25], ["Y", "4a", 0, 0, 0], ["S", "4c", 0, 0.076, 0.25], ["S", "8f", 0, 0.3666, 0.05]], "relaxed_in": "r²SCAN", "starting_structure": "a calculated one from the Alexandria database"}, "ground_state": {"method": "r²SCAN", "program": "dft", "energy_above_hull_meV_per_atom": 0, "magnetic_order": "none"}, "notes_on_the_results": {"notes": ["The Born charges, as means over directions and each element's atoms, are 0.49 for Ag, 2.92 for Ba, 3.74 for Y and −2.38 for S. A line's dipole needn't follow from the mean Born charges, since their principal values run from 2.48 to 4.46 for Y and from −2.94 to −1.98 for S."]}, "run_times": {"this_property": ["r²SCAN DFPT Γ-point phonons, permittivity and Born charges with their ground state (12 atoms, 81 k-points, further k-points of its own for the field's response): 46 s on 16 vCPUs (AMD EPYC)."]}}